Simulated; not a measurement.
{"formula": "LaRuPd2Ga4", "space_group": "R-3m", "property": "electric field gradients and quadrupole couplings", "method": {"name": "r²SCAN", "program": "our DFT code", "known_error": "In our tests on 74 crystals, 83 quadrupole couplings of various elements lay typically 10% from the measured ones, and within 25% four times in five, though small ones can be far off."}, "notes": ["The gradients are for atoms at rest. Vzz is the tensor's principal value of largest size. A coupling is the size of eQVzz/h, for the isotope's tabulated quadrupole moment Q (Stone, IAEA, INDC(NDS)-0833, 2021). A site's number counts its element's sites in the structure's order.", "The gradient at Pd is what is left of large parts that cancel. In our repeats of gradients over 0.3 × 10²¹ V/m² that passed our other checks, our DFT code's and VASP's sizes differed by over a quarter at 3 of 36 sites of Pd and 12 of 55 of Pt."], "caution": "Some of these results are doubtful; see the notes after them.", "structure": {"cell": {"a": 4.245, "c": 27.306}, "sites": [["La", "3a", 0, 0, 0], ["Ru", "3b", 0, 0, 0.5], ["Pd", "6c", 0, 0, 0.2325], ["Ga", "6c", 0, 0, 0.135], ["Ga", "6c", 0, 0, 0.4051]], "relaxed_in": "r²SCAN", "starting_structure": "a calculated one from the Alexandria database"}, "values": {"sites": {"La": {"Vzz_1e21_V_per_m2": 7.54, "asymmetry": 0.0, "isotope": "139La", "quadrupole_coupling_size_MHz": 37.6, "highest_NQR_line_MHz": 8.05}, "Ru": {"Vzz_1e21_V_per_m2": -0.67, "asymmetry": 0.0, "isotope": "101Ru", "quadrupole_coupling_size_MHz": 7.44, "highest_NQR_line_MHz": 2.23}, "Pd": {"Vzz_1e21_V_per_m2": -1.58, "asymmetry": 0.0, "isotope": "105Pd", "quadrupole_coupling_size_MHz": 25.3, "highest_NQR_line_MHz": 7.59}, "Ga1": {"Vzz_1e21_V_per_m2": 6.92, "asymmetry": 0.0, "Vzz_axis": "along c (towards a neighbouring Pd)", "isotope": "69Ga", "quadrupole_coupling_size_MHz": 28.6, "highest_NQR_line_MHz": 14.3}, "Ga2": {"Vzz_1e21_V_per_m2": -5.56, "asymmetry": 0.0, "Vzz_axis": "along c (towards a neighbouring Ru)", "isotope": "69Ga", "quadrupole_coupling_size_MHz": 23.0, "highest_NQR_line_MHz": 11.5}}}, "ground_state": {"method": "r²SCAN", "program": "our DFT code", "energy_above_hull_meV_per_atom": 77, "magnetic_order": "none"}, "notes_on_the_results": {"notes": ["By Löwdin's projections, Ga1's p orbital along the axis of Vzz holds 0.63 electrons, and the two across it 0.75 each on average; Ga2's p orbital along the axis of Vzz holds 0.81 electrons, and the two across it 0.71 each on average. These counts move charge from anions to cations, so they compare only between sites with like neighbours, and to about 0.03 electron. In our tests an imbalance of under 0.2 electron followed the gradient poorly.", "At La, Ru and Pd, a coarser mesh of k-points may change the gradient by up to a quarter, or by 0.04 × 10²¹ V/m² where it is small."]}, "run_times": {"this_property": ["Our DFT code, r²SCAN single point with electric field gradients (8 atoms, 3,267 k-points): 18 s on 16 vCPUs (AMD EPYC).", "Our DFT code, r²SCAN single point with electric field gradients (8 atoms, 1,350 k-points): 23 s on 4 vCPUs (AMD EPYC).", "Our DFT code, r²SCAN single point (8 atoms, 722 k-points): 29 s on 4 vCPUs (AMD EPYC).", "Together these used 8.3 vCPU-minutes."]}}